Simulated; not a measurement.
{"formula": "Eu2O3", "space_group": "C2/m", "property": "band gap and magnetic moments under pressure", "method": {"name": "r²SCAN, from cells of slightly less and more volume with the shape and atoms relaxed, at 0 K", "program": "dft", "known_error": "In our tests of r²SCAN on nine mostly stiff crystals without moments, the gap's dE/d ln V was on average 1.0 eV from the measured one and its dE/dP 7 meV per GPa, though a soft crystal's error per GPa can be many times that, and those tests say nothing of a magnet's slopes."}, "notes": ["The remaining notes are on the crystal's structure and ground state.", "A real form can lie above another if it is made at high pressure or temperature. DFT can also misrank two forms, as r²SCAN puts rutile above anatase, and hcp Co above bcc.", "r²SCAN puts Eu's filled 4f levels too high, which narrows the gap of a compound of divalent Eu or closes it, and its volume can be 5% too small. It also binds trivalent Eu too weakly, by about 0.6 eV for each Eu atom beyond its usual error, in our test against measurement.", "Beside the open 4f shell of trivalent Ce, Eu or Yb, the gap in r²SCAN usually opens at the 4f levels, and was 4 to 8 times too narrow in our tests on five oxides.", "r²SCAN can choose the wrong magnetic order, or give one to a crystal that really has none."], "caution": "The crystal's structure or ground state is in some doubt; see the notes after the results.", "values": {"gap_slope_with_pressure_meV_per_GPa": 18.9, "gap_slope_with_log_volume_eV": -2.19, "least_direct_gap_slope_with_log_volume_eV": -1.71, "log_moment_slope_with_log_volume": 0.11, "hydrostatic_bulk_modulus_GPa": 116}, "measured": ["The measured bulk modulus is 159 ± 9 GPa, by x-ray diffraction under pressure (Irshad and Chandra Shekar, Materials Chemistry and Physics, 2017).", "A bulk modulus that is fitted to volumes under pressure depends on how fast the fit lets it rise with pressure, and can be off by several per cent. At room temperature it also tends to lie below its value at 0 K.", "Measured: bulk modulus 140 GPa (powder, pressure-volume equation of state)."], "structure": {"cell": {"a": 13.88, "b": 3.648, "c": 8.786, "beta": 99.49}, "sites": [["Eu", "4i", 0.1371, 0, 0.4911], ["Eu", "4i", 0.186, 0, 0.1356], ["Eu", "4i", 0.4656, 0, 0.1902], ["O", "2a", 0, 0, 0], ["O", "4i", 0.0256, 0, 0.6571], ["O", "4i", 0.2983, 0, 0.3696], ["O", "4i", 0.3251, 0, 0.0252], ["O", "4i", 0.3704, 0, 0.7107]], "relaxed_in": "r²SCAN", "starting_structure": "a calculated one from the Materials Project"}, "ground_state": {"method": "r²SCAN", "program": "dft", "energy_above_hull_meV_per_atom": 28, "band_gap_eV": 0.08, "magnetic_order": "ferromagnetic"}, "notes_on_the_results": {"notes": ["With 1% less and more volume (steps of 0.01 in ln V), and the shape and atoms relaxed, in the same magnetic order, the pressure changes by +1.16 and −1.15 GPa, which is a bulk modulus of 116 GPa. Each 1% of volume changes a by 0.64%, b by 0.06% and c by 0.34%, and the angles too.", "The r²SCAN gap changes by +22 meV when squeezed and by −22 meV when stretched, so dE/d ln V is −2.19 eV and dE/dP is 18.9 meV per GPa.", "The least direct gap changes by +17 meV when squeezed and by −17 meV when stretched, so its dE/d ln V is −1.71 eV and its dE/dP is 14.8 meV per GPa.", "The integral of the spin density's size, which is 2.54 μB per atom, changes by −0.10% when squeezed and by +0.11% when stretched, so d ln m/d ln V is 0.11. The net moment doesn't change.", "The remaining notes are on the crystal's structure and ground state.", "The crystal lies 28 meV per atom above another structure of this formula, a measured one (COD 2300536) in space group Ia-3.", "Its Eu has a moment of about 6 μB, which marks it as trivalent, or nearly so. The real trivalent ion has no moment in its ground state, since its orbital moment, which is left out here, cancels its spin. r²SCAN also puts its one empty majority-spin 4f level at or just above the Fermi level, which closes any real gap or makes it far too narrow."]}, "run_times": {"this_property": ["r²SCAN relaxation in a fixed cell, 9 runs (15 atoms, 432 k-points, spin-polarised): from 40 s (2 steps) to 98 s (4 steps) on 16 vCPUs (AMD EPYC), summing to 11 min.", "r²SCAN single point with band energies, 3 runs (15 atoms, 432 k-points, spin-polarised): from 51 s to 63 s (both of those: bands at 266 k-points) on 16 vCPUs (AMD EPYC), summing to 2.8 min.", "Together these used 3.7 vCPU-hours."]}}